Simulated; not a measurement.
{"formula": "BaCuPdF6", "space_group": "C2", "property": "electric field gradients and quadrupole couplings", "method": {"name": "r²SCAN+U (U = 3 eV on Cu)", "program": "dft", "known_error": "In our tests on 74 crystals, none a known magnet or with a U, 83 quadrupole couplings lay typically 10% from the measured ones, but small ones can be far off, and in four salts with nearly degenerate d orbitals Fe's Mössbauer splittings were mostly 1.6 to 3 times too large."}, "notes": ["The gradients are for atoms at rest. Vzz is the tensor's principal value of largest size. A coupling is the size of eQVzz/h, for the isotope's tabulated quadrupole moment Q (Stone, IAEA, INDC(NDS)-0833, 2021). A site's number counts its element's sites in the structure's order.", "The gradients are those of the magnetic state, whose order, uneven filling of the orbitals or slight distortion can give a site a gradient or an asymmetry that the structure's symmetry forbids. Where it makes a site's atoms differ, the largest is given. An NQR line leaves out the hyperfine field of that order, which would split it.", "The remaining notes are on the crystal's structure and ground state.", "r²SCAN+U can choose the wrong magnetic order, or give one to a crystal that really has none.", "Where Cu is beyond divalent, the gap and the moments can be false: r²SCAN with a U gave both to LaCuO₃, whose films are paramagnetic metals (Wang et al., arXiv:2504.07369, 2025)."], "caution": "The crystal's structure or ground state is in some doubt; see the notes after the results.", "values": {"sites": {"Ba": {"Vzz_1e21_V_per_m2": -6.35, "asymmetry": 0.3, "isotope": "137Ba", "quadrupole_coupling_size_MHz": 36.3, "highest_NQR_line_MHz": 18.4}, "Cu": {"Vzz_1e21_V_per_m2": -25.9, "asymmetry": 0.01, "Vzz_axis": "at 86° to its shortest bond (to F)", "isotope": "63Cu", "quadrupole_coupling_size_MHz": 138, "highest_NQR_line_MHz": 69.0}, "Pd": {"Vzz_1e21_V_per_m2": null}, "F1": {"Vzz_1e21_V_per_m2": -7.26, "asymmetry": 0.73}, "F2": {"Vzz_1e21_V_per_m2": -7.85, "asymmetry": 0.71}, "F3": {"Vzz_1e21_V_per_m2": 6.85, "asymmetry": 0.53}}}, "structure": {"cell": {"a": 5.689, "b": 9.333, "c": 5.578, "beta": 92.34}, "sites": [["Ba", "2a", 0, 0, 0], ["Cu", "2b", 0, 0.3238, 0.5], ["Pd", "2b", 0, 0.6616, 0.5], ["F", "4c", 0.1353, 0.4744, 0.7007], ["F", "4c", 0.1694, 0.1794, 0.6867], ["F", "4c", 0.187, 0.8078, 0.7345]], "relaxed_in": "r²SCAN+U (U = 3 eV on Cu)", "starting_structure": "a calculated one from the Alexandria database"}, "ground_state": {"method": "r²SCAN+U", "program": "dft", "energy_above_hull_meV_per_atom": 53, "magnetic_order": "ferrimagnetic", "kind_of_order_is_decided_in_this_method": false}, "notes_on_the_results": {"notes": ["In 10²¹ V/m², Vzz comes out as +2.98 (asymmetry 0.22) at Pd. That isn't given as a value, since it's what is left of large parts that cancel, on which our codes have disagreed.", "By Löwdin's projections, Cu's d orbitals hold 9.15 electrons, and dxy + dx²−y² − (dxz + dyz)/2 − dz² is −0.79, with z along the axis of Vzz. These counts move charge from anions to cations, so they compare only between sites with like neighbours, and to about 0.03 electron. A positive imbalance makes Vzz more positive, but uneven p orbitals, which aren't counted, often outweigh it.", "The remaining notes are on the crystal's structure and ground state.", "The magnetic order is undecided, since the lowest states are too close to rank with confidence.", "The gap depends on the order: in r²SCAN+U and on the same k-points, another state, with opposed spins and no net moment, has a gap that is 0.09 eV narrower.", "The electrons with a U may settle in several states, and this is the lowest that a search found in this cell.", "The crystal has moments on Pd, which has no U, and in our tests on such compounds the gap in r²SCAN+U was typically a third of HSE06's."]}, "run_times": {"this_property": ["r²SCAN+U single point with electric field gradients (9 atoms, 256 k-points, spin-polarised): 35 s on 16 vCPUs (AMD EPYC).", "r²SCAN+U single point (9 atoms, 256 k-points, spin-polarised): 36 s on 16 vCPUs (AMD EPYC).", "Together these used 19 vCPU-minutes."]}}